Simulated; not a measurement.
{"formula": "Pb4Sb6S13", "space_group": "C2/m", "property": "band gap", "method": {"name": "HSE06, without phonons or spin–orbit coupling, but for the values that name the coupling", "program": "dft", "known_error": "In our tests on 150 semiconductors to which it gave 1 to 4 eV, HSE06 missed the measured gap by 0.3 eV on average, and was up to about 1 eV too narrow in ionic ones."}, "notes": ["The change that spin–orbit coupling makes to the gap is from HSE06 made self-consistent with it.", "In our tests on 16 gaps under 4 eV, HSE06 with the coupling was 0.2 eV narrower than measured on average, and it can be 1 eV narrower in an ionic crystal.", "Coordinates of k are in the reciprocal axes of the conventional cell."], "values": {"band_gap_eV": 1.46, "gap_type": "direct", "valence_top_at": "zone-boundary point k = (1, 0, −0.5)", "conduction_bottom_at": "zone-boundary point k = (1, 0, −0.5)", "least_direct_gap_eV": 1.46, "band_gap_with_spin_orbit_eV": 1.39, "least_direct_gap_with_spin_orbit_eV": 1.39}, "structure": {"cell": {"a": 33.232, "b": 3.926, "c": 23.794, "beta": 132.92}, "sites": [["Pb", "4i", 0.0199, 0, 0.2511], ["Pb", "4i", 0.1337, 0, 0.9894], ["Pb", "4i", 0.1659, 0, 0.4869], ["Pb", "4i", 0.1947, 0, 0.7016], ["Sb", "4i", 0.195, 0, 0.8857], ["Sb", "4i", 0.3357, 0, 0.6743], ["Sb", "4i", 0.3551, 0, 0.851], ["Sb", "4i", 0.4211, 0, 0.3118], ["Sb", "4i", 0.4396, 0, 0.5032], ["Sb", "4i", 0.4922, 0, 0.9093], ["S", "4i", 0.0516, 0, 0.4164], ["S", "4i", 0.0619, 0, 0.013], ["S", "4i", 0.0749, 0, 0.2014], ["S", "4i", 0.0792, 0, 0.6057], ["S", "4i", 0.0914, 0, 0.7786], ["S", "4i", 0.2035, 0, 0.2415], ["S", "4i", 0.2235, 0, 0.4196], ["S", "4i", 0.3065, 0, 0.8934], ["S", "4i", 0.3133, 0, 0.0527], ["S", "4i", 0.3208, 0, 0.2234], ["S", "4i", 0.34, 0, 0.4209], ["S", "4i", 0.3894, 0, 0.6371], ["S", "4i", 0.4563, 0, 0.1303]], "relaxed_in": "r²SCAN+rVV10", "starting_structure": "a calculated one from the Open Quantum Materials Database"}, "ground_state": {"method": "r²SCAN+rVV10", "program": "dft", "energy_above_hull_meV_per_atom": 7, "band_gap_eV": 1.13, "band_gap_with_spin_orbit_eV": 1.06, "magnetic_order": "none"}, "run_times": {"this_property": ["HSE06 single point with band energies, 2 runs (46 atoms, 5 k-points): 31 s (bands at 1 k-point) and 69 s (bands at 8 k-points) on 32 vCPUs.", "HSE06+SOC single point with band energies (46 atoms, 5 k-points, bands at 1 k-point): 4.8 min on 32 vCPUs (Intel Xeon).", "Together these used 3.4 vCPU-hours."]}}